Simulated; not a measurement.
{"molecule": "HfCl2(NMe2)2", "what": "How dichlorobis(dimethylamido)hafnium ionises, takes up an electron and breaks into ions, in the gas", "formula": "C4H12Cl2HfN2", "ligands": {"NMe2": "dimethylamido"}, "about": "Each species is calculated as one molecule in vacuum, in its lowest form found. Molecules are chosen to fill series, and some have never been made.", "series": ["The ions of MCl2(NMe2)2, in the gas", "The ions of Hf(NMe2)2X2, in the gas", "The ions of HfCl2X2, in the gas", "The ions of HfClₙ(NMe2)2, in the gas", "The ions of HfCl₄₋ₙ(NMe2)ₙ, in the gas", "The ions of HfCl2(NMe2)ₙ, in the gas", "Ions by the loss of Cl from MCl2(NMe2)2, in the gas", "Ions by the loss of X from Hf(NMe2)2X2, in the gas", "Ions by the loss of Cl from HfCl2X2, in the gas", "Ions by the loss of Cl from HfCl₄₋ₙ(NMe2)ₙ, in the gas", "Ions by the loss of Cl from HfCl2(NMe2)ₙ, in the gas", "Ions by the loss of NMe2 from MCl2(NMe2)2, in the gas", "Ions by the loss of NMe2 from Hf(NMe2)2X2, in the gas", "Ions by the loss of X from HfCl2X2, in the gas", "Ions by the loss of NMe2 from HfClₙ(NMe2)2, in the gas", "Ions by the loss of NMe2 from HfCl₄₋ₙ(NMe2)ₙ, in the gas"], "method": {"program": "PySCF 2.15.1, with density fitting. Our own code converges most of its orbitals, by direct minimisation, moves the atoms, and does some of its sums in a faster order.", "structures": "Relaxed in ωB97X-D3(BJ) and def2-TZVP (def2-SVP on C and H past 12 atoms), with core potentials beyond Kr, and with diffuse s and p functions for an anion. Differences of its forces gave the harmonic vibrations. Hirshfeld's charges and spins rest on spherical, spin-restricted Hartree–Fock atoms in their ground configurations, with fractional fillings.", "search": "A neutral's shapes, conformers and spins were searched with the learned potential OrbMol-v2, and then with DFT. Each ion was relaxed in its likely spins, first in def2-SVP, from the neutral's structure, from forms that the potential proposed and, with up to 8 atoms, from stretched and bent ones. NMe2⁺ also started with a hydrogen moved on to the radical's N, O or S. An ion is given in the lowest form that any start reached, even if its bonds changed. Other isomers weren't searched for, and may lie lower.", "energies": "Differences of single points on those structures, with all electrons and scalar relativity (X2C), in x2c-TZVPPall with diffuse s, p and d functions (on H, x2c-TZVPall with a diffuse s). Each electronic state is the lowest found in ωB97X-D3(BJ), and the other methods start from it. Open shells are unrestricted, and so is a singlet where that was found to lower it. The main method is ωB97M-V, whose VV10 term is added after convergence, and B2GP-PLYP is a double hybrid. Each species has the spin that is lowest in ωB97M-V, unless all three other functionals put another lower. PBE0, and r²SCAN more so, tend to spread a hole or an extra electron too widely, which makes such ions too stable. An anion counts only if it holds its electron, in ωB97M-V and at its own structure, since the energy of one that doesn't depends on the basis.", "shared_terms": "Every method's value includes the same spin–orbit shift, from two-component X2C with Boettger's screening, in a split-valence basis, with 30% exact and 70% non-collinear Slater exchange, whose spin part is scaled where a transition metal's spin would otherwise change. In tests that scaling itself lowered a state by up to 0.14 eV (2% of an ionisation energy), and which states had it isn't recorded. The shift can also miss much of a degenerate level's lowering, which matters most in small radicals of heavy metals. Adiabatic values and thresholds are for 0 K, with the same unscaled zero-point energies. Vertical ones have none. An affinity is positive where the anion lies below the neutral.", "neutrals_whose_search_was_refined_in_PBE0-D3(BJ)_in_dft": ["HfCl2(NMe2)2", "HfCl(NMe2)2", "HfCl2(NMe2)", "NMe2"]}, "checks_against_measurements": ["On 24 measured vertical ionisation energies of transition metals' compounds (d⁰ and d¹⁰ halides and oxides, metallocenes and two carbonyls), ωB97M-V is off by a mean of 0.22 eV (2.3%), which passes the limit of 5% that was set beforehand, as do its trends. It had no case like this one, so this counts as unchecked.", "On 23 measured adiabatic ionisation energies of transition metals' compounds (small oxides, carbonyls, Cp compounds and three monofluorides), ωB97M-V is off by a mean of 0.22 eV (2.9%), which passes the limit of 5% that was set beforehand, as do its trends. It had no case like this one, so this counts as unchecked.", "On 36 measured adiabatic electron affinities of transition metals' compounds (mostly oxides and carbonyls, with only two halides), ωB97M-V is off by a mean of 0.20 eV (9.8%), which passes the limit of 12% that was set beforehand, as do its trends. It had no case like this one, so this counts as unchecked.", "On 14 measured vertical detachment energies (two thirds of them of metal halides' closed-shell anions), ωB97M-V is off by a mean of 0.13 eV (2.7%), but that is too few to judge. It gave no value for 1 more. Its mean signed error is -2.0%, and its largest is 0.22 eV. Its differences between related molecules are 17% off, and 5 of the 5 that are clearly not zero have the right sign. The other methods' mean errors are PBE0-D3(BJ) 11.1% on 14, r²SCAN-D4 15.0% on 14, B2GP-PLYP-D3(BJ) 5.4% on 14, CCSD(T) 1.2% on 14.", "On 16 measured thresholds of dissociative ionisation (of halomethanes, three hydrides and three carbonyls), ωB97M-V is off by a mean of 0.25 eV (2.1%), which passes the limit of 3% that was set beforehand, as do its trends. It had no case like this one, so this counts as unchecked.", "Vertical affinities and the other thresholds have no check of their own."], "check_of_the_search": "120 of these molecules, of up to 25 atoms, were drawn at random and calculated again from other starts, with twice the search. Of 63 main-group ones, 59 kept their ionisation energies and adiabatic affinity within 0.05 eV (about 0.5% of an ionisation energy), and in 1 a value changed by over 0.2 eV or only one search found the ion. Of 57 with a transition metal, 54 kept their ionisation energies and adiabatic affinity within 0.05 eV (about 0.5% of an ionisation energy), and in none a value changed by over 0.2 eV or only one search found the ion.", "check_in_a_second_code": "Psi4 1.11 repeated ωB97M-V's single points for 56 small molecules drawn at random, from its own first guess and with no search for the electronic state. Of 99 adiabatic ionisation energies and affinities, 88 agree within 0.02 eV (about 0.2% of an ionisation energy, or 1% of an affinity), and 9 differ by over 0.1 eV. In 8 of those Psi4's total energies are the higher, as they would be if it stopped in a higher state. The median difference is 0.3 meV. ", "ionisation": {"vertical_ionisation_energy": {"eV": {"ωB97M-V": 8.53, "PBE0-D3(BJ)": 8.34, "r²SCAN-D4": 8.09, "B2GP-PLYP-D3(BJ)": 8.53}, "agreement": "They agree on its sign, and span 0.44 eV (5% of ωB97M-V's).", "of_which_eV": {"spin–orbit": -0.01}}, "adiabatic_ionisation_energy": {"eV": {"ωB97M-V": 7.9, "PBE0-D3(BJ)": 7.65, "r²SCAN-D4": 7.51, "B2GP-PLYP-D3(BJ)": 7.85}, "agreement": "They agree on its sign, and span 0.39 eV (5% of ωB97M-V's).", "of_which_eV": {"zero-point": -0.04, "spin–orbit": 0.01}}, "the_ion's_relaxation_from_the_neutral's_structure_in_ωB97M-V_eV": -0.61, "the_orbital_that_is_emptied_in_ωB97M-V": {"percent_on": {"N 2p": 65, "H 1s": 17, "Hf 5d": 8, "Cl 3p": 5}, "rms_radius_Å": 1.7, "without_that_electron_it_is_a": "doublet"}}, "attachment": {"adiabatic_electron_affinity": {"eV": {"ωB97M-V": 0.09, "PBE0-D3(BJ)": 0.14, "r²SCAN-D4": 0.18, "B2GP-PLYP-D3(BJ)": 0.01}, "agreement": "They leave its sign open, as one is within 0.05 eV of zero, and span 0.17 eV (189% of ωB97M-V's).", "of_which_eV": {"zero-point": 0.08, "spin–orbit": -0.03}}, "anion's_vertical_detachment_energy": {"eV": {"ωB97M-V": 1.09, "PBE0-D3(BJ)": 1.13, "r²SCAN-D4": 1.18, "B2GP-PLYP-D3(BJ)": 1.0}, "agreement": "They agree on its sign, and span 0.18 eV (17% of ωB97M-V's).", "of_which_eV": {"spin–orbit": 0.01}}, "the_extra_electron's_orbital_in_the_relaxed_anion_in_ωB97M-V": {"percent_on": {"Hf 5d": 67, "Hf 6s": 18, "Cl 3p": 5, "beyond the free atoms' filled and partly filled shells": 6}, "rms_radius_Å": 1.9, "without_that_electron_it_is_a": "singlet"}, "notes": ["At the neutral's structure, HfCl2(NMe2)2⁻ isn't bound in these calculations, so no vertical affinity is given.", "With its dipole of 3.6 D in ωB97M-V, the neutral may hold an electron very weakly at its own structure, farther out than these bases reach."]}, "breaking": {"a_threshold_is": "The least energy that an electron has to bring, for two parts at rest in their lowest forms. An ion can appear later than that, since no barrier or rate of breaking is calculated, and attachment happens only at the molecule's resonances, which aren't calculated either. A negative threshold means that the step gives out energy. To break a bond into neutrals or an ion pair, an electron usually has to excite the molecule first, which can take several eV more than the energy given. Only the breaks that are listed were calculated, and another, such as one within a ligand or the loss of H2 or HX, may need less.", "breaks": [{"parts": [{"species": "HfCl(NMe2)2", "name": "chlorobis(dimethylamido)hafnium", "spins": {"HfCl(NMe2)2": "doublet", "HfCl(NMe2)2⁺": "singlet", "HfCl(NMe2)2⁻": "singlet"}, "in_ωB97M-V_eV": {"adiabatic ionisation energy": 5.97, "adiabatic electron affinity": 0.46}}, {"species": "Cl", "name": "chlorine atom", "spins": {"Cl": "doublet", "Cl⁺": "triplet", "Cl⁻": "singlet"}, "in_ωB97M-V_eV": {"adiabatic ionisation energy": 12.99, "adiabatic electron affinity": 3.59}}], "thresholds": [{"bond dissociation energy at 0 K": "HfCl2(NMe2)2 → HfCl(NMe2)2 + Cl", "eV": {"ωB97M-V": 5.53, "PBE0-D3(BJ)": 5.41, "r²SCAN-D4": 5.46, "B2GP-PLYP-D3(BJ)": 5.53}, "agreement": "They agree on its sign, and span 0.12 eV (2% of ωB97M-V's).", "of_which_eV": {"zero-point": -0.05, "spin–orbit": -0.01}}, {"dissociative ionisation": "e⁻ + HfCl2(NMe2)2 → HfCl(NMe2)2⁺ + Cl + 2 e⁻", "eV": {"ωB97M-V": 11.49, "PBE0-D3(BJ)": 11.38, "r²SCAN-D4": 11.45, "B2GP-PLYP-D3(BJ)": 11.44}, "agreement": "They agree on its sign, and span 0.11 eV (1% of ωB97M-V's).", "of_which_eV": {"zero-point": 0.0, "spin–orbit": -0.04}, "dissociation_energy_of_HfCl2(NMe2)2⁺_into_these_in_ωB97M-V_eV": 3.6}, {"dissociative ionisation": "e⁻ + HfCl2(NMe2)2 → HfCl(NMe2)2 + Cl⁺ + 2 e⁻", "eV": {"ωB97M-V": 18.51, "PBE0-D3(BJ)": 18.38, "r²SCAN-D4": 18.49, "B2GP-PLYP-D3(BJ)": 18.42}, "agreement": "They agree on its sign, and span 0.13 eV (1% of ωB97M-V's).", "of_which_eV": {"zero-point": -0.05, "spin–orbit": 0.01}, "dissociation_energy_of_HfCl2(NMe2)2⁺_into_these_in_ωB97M-V_eV": 10.61}, {"dissociative attachment": "e⁻ + HfCl2(NMe2)2 → HfCl(NMe2)2⁻ + Cl", "eV": {"ωB97M-V": 5.07, "PBE0-D3(BJ)": 5.05, "r²SCAN-D4": 5.16, "B2GP-PLYP-D3(BJ)": 5.05}, "agreement": "They agree on its sign, and span 0.11 eV (2% of ωB97M-V's).", "of_which_eV": {"zero-point": -0.11, "spin–orbit": -0.01}, "dissociation_energy_of_HfCl2(NMe2)2⁻_into_these_in_ωB97M-V_eV": 5.16}, {"dissociative attachment": "e⁻ + HfCl2(NMe2)2 → HfCl(NMe2)2 + Cl⁻", "eV": {"ωB97M-V": 1.94, "PBE0-D3(BJ)": 1.89, "r²SCAN-D4": 1.89, "B2GP-PLYP-D3(BJ)": 2.02}, "agreement": "They agree on its sign, and span 0.13 eV (7% of ωB97M-V's).", "of_which_eV": {"zero-point": -0.05, "spin–orbit": 0.03}, "dissociation_energy_of_HfCl2(NMe2)2⁻_into_these_in_ωB97M-V_eV": 2.03}, {"ion pair": "e⁻ + HfCl2(NMe2)2 → HfCl(NMe2)2⁺ + Cl⁻ + e⁻", "eV": {"ωB97M-V": 7.91, "PBE0-D3(BJ)": 7.86, "r²SCAN-D4": 7.88, "B2GP-PLYP-D3(BJ)": 7.93}, "agreement": "They agree on its sign, and span 0.07 eV (1% of ωB97M-V's).", "of_which_eV": {"zero-point": 0.0, "spin–orbit": 0.0}}]}, {"parts": [{"species": "HfCl2(NMe2)", "name": "dichloro(dimethylamido)hafnium", "spins": {"HfCl2(NMe2)": "doublet", "HfCl2(NMe2)⁺": "singlet", "HfCl2(NMe2)⁻": "singlet"}, "in_ωB97M-V_eV": {"adiabatic ionisation energy": 6.8, "adiabatic electron affinity": 0.85}}, {"species": "NMe2", "name": "dimethylaminyl radical", "spins": {"NMe2": "doublet", "NMe2⁺": "singlet", "NMe2⁻": "singlet"}, "in_ωB97M-V_eV": {"adiabatic ionisation energy, to NMe2⁺ (rearranged)": 5.76, "adiabatic electron affinity": 0.47}, "notes": ["NMe2⁺ has 1 stretched or broken C–H bond (1.97 Å) and 1 new N–H contact at a bonding distance (1.02 Å).", "In the search's def2-SVP, the lowest form with the neutral's bonds is a triplet 3.2 eV higher, which may not be a minimum."]}], "thresholds": [{"bond dissociation energy at 0 K": "HfCl2(NMe2)2 → HfCl2(NMe2) + NMe2", "eV": {"ωB97M-V": 4.15, "PBE0-D3(BJ)": 4.01, "r²SCAN-D4": 3.93, "B2GP-PLYP-D3(BJ)": 4.25}, "agreement": "They agree on its sign, and span 0.32 eV (8% of ωB97M-V's).", "of_which_eV": {"zero-point": -0.12, "spin–orbit": 0.05}}, {"dissociative ionisation": "e⁻ + HfCl2(NMe2)2 → HfCl2(NMe2)⁺ + NMe2 + 2 e⁻", "eV": {"ωB97M-V": 10.96, "PBE0-D3(BJ)": 10.81, "r²SCAN-D4": 10.76, "B2GP-PLYP-D3(BJ)": 11.01}, "agreement": "They agree on its sign, and span 0.25 eV (2% of ωB97M-V's).", "of_which_eV": {"zero-point": -0.1, "spin–orbit": 0.03}, "dissociation_energy_of_HfCl2(NMe2)2⁺_into_these_in_ωB97M-V_eV": 3.06}, {"dissociative ionisation": "e⁻ + HfCl2(NMe2)2 → HfCl2(NMe2) + NMe2⁺ (rearranged) + 2 e⁻", "eV": {"ωB97M-V": 9.91, "PBE0-D3(BJ)": 9.9, "r²SCAN-D4": 9.92, "B2GP-PLYP-D3(BJ)": 9.98}, "agreement": "They agree on its sign, and span 0.08 eV (1% of ωB97M-V's).", "of_which_eV": {"zero-point": 0.03, "spin–orbit": 0.05}, "dissociation_energy_of_HfCl2(NMe2)2⁺_into_these_in_ωB97M-V_eV": 2.01}, {"dissociative attachment": "e⁻ + HfCl2(NMe2)2 → HfCl2(NMe2)⁻ + NMe2", "eV": {"ωB97M-V": 3.3, "PBE0-D3(BJ)": 3.29, "r²SCAN-D4": 3.29, "B2GP-PLYP-D3(BJ)": 3.41}, "agreement": "They agree on its sign, and span 0.12 eV (4% of ωB97M-V's).", "of_which_eV": {"zero-point": -0.16, "spin–orbit": 0.04}, "dissociation_energy_of_HfCl2(NMe2)2⁻_into_these_in_ωB97M-V_eV": 3.4}, {"dissociative attachment": "e⁻ + HfCl2(NMe2)2 → HfCl2(NMe2) + NMe2⁻", "eV": {"ωB97M-V": 3.69, "PBE0-D3(BJ)": 3.61, "r²SCAN-D4": 3.53, "B2GP-PLYP-D3(BJ)": 3.79}, "agreement": "They agree on its sign, and span 0.26 eV (7% of ωB97M-V's).", "of_which_eV": {"zero-point": -0.2, "spin–orbit": 0.05}, "dissociation_energy_of_HfCl2(NMe2)2⁻_into_these_in_ωB97M-V_eV": 3.78}, {"ion pair": "e⁻ + HfCl2(NMe2)2 → HfCl2(NMe2)⁻ + NMe2⁺ (rearranged) + e⁻", "eV": {"ωB97M-V": 9.06, "PBE0-D3(BJ)": 9.18, "r²SCAN-D4": 9.28, "B2GP-PLYP-D3(BJ)": 9.14}, "agreement": "They agree on its sign, and span 0.22 eV (2% of ωB97M-V's).", "of_which_eV": {"zero-point": -0.01, "spin–orbit": 0.04}}]}], "notes": ["In ωB97M-V the lowest dissociative ionisation here is e⁻ + HfCl2(NMe2)2 → HfCl2(NMe2) + NMe2⁺ (rearranged) + 2 e⁻, at 9.91 eV. It's the lowest in the other methods too.", "Of the thresholds given, the lowest whose ion keeps its own bonds is e⁻ + HfCl2(NMe2)2 → HfCl2(NMe2)⁺ + NMe2 + 2 e⁻, at 10.96 eV.", "In ωB97M-V the lowest dissociative attachment here is e⁻ + HfCl2(NMe2)2 → HfCl(NMe2)2 + Cl⁻, at 1.94 eV. It's the lowest in the other methods too."]}, "structures": [{"species": "HfCl2(NMe2)2", "spin": "singlet", "in_ωB97X-D3(BJ)": {"parts": [{"part": "Hf", "count": 1, "Hirshfeld_charge_e": 0.66}, {"part": "Cl", "count": 2, "distances_Å": {"Hf–Cl": 2.379}, "Hirshfeld_charge_e": -0.25}, {"part": "NMe2", "count": 2, "distances_Å": {"Hf–N": 1.997}, "Hirshfeld_charge_e": -0.08}], "angles_degrees": {"Cl–Hf–Cl": [113], "Cl–Hf–N": [108, 110], "N–Hf–N": [106]}, "zero_point_energy_eV": 4.533, "atoms_Å": "Hf 0.000 0.000 0.000; Cl -0.349 2.226 -0.766; Cl -1.758 -0.803 1.370; C 2.850 0.445 0.218; N 1.743 -0.133 0.966; C 2.115 -0.667 2.261; H 3.637 -0.304 0.010; H 3.310 1.294 0.756; H 2.500 0.832 -0.757; H 1.233 -1.083 2.770; H 2.547 0.117 2.911; H 2.866 -1.474 2.162; C -1.039 -1.155 -2.409; N 0.179 -1.171 -1.612; C 1.229 -2.000 -2.160; H -1.484 -2.164 -2.500; H -0.864 -0.752 -3.423; H -1.807 -0.510 -1.938; H 2.118 -1.963 -1.512; H 0.910 -3.056 -2.239; H 1.525 -1.664 -3.172"}}, {"species": "HfCl2(NMe2)2⁺", "spin": "doublet", "⟨S²⟩_in_ωB97M-V": 0.77, "starts_relaxed": {"by the learned potential": 28, "by DFT": 3}, "in_ωB97X-D3(BJ)": {"parts": [{"part": "Hf", "count": 1, "Hirshfeld_charge_e": 0.77, "Hirshfeld_spin": -0.04}, {"part": "Cl", "count": 2, "distances_Å": {"Hf–Cl": 2.319}, "Hirshfeld_charge_e": -0.14, "Hirshfeld_spin": 0.0}, {"part": "NMe2", "count": 1, "distances_Å": {"Hf–N": 1.979}, "Hirshfeld_charge_e": 0.1, "Hirshfeld_spin": 0.18}, {"part": "NMe2", "count": 1, "distances_Å": {"Hf–N": 2.17}, "Hirshfeld_charge_e": 0.42, "Hirshfeld_spin": 0.85}], "angles_degrees": {"Cl–Hf–Cl": [121], "Cl–Hf–N": [106, 107, 113], "N–Hf–N": [94]}, "zero_point_energy_eV": 4.497, "atoms_Å": "Hf 0.000 0.000 0.000; Cl -1.771 0.265 1.474; Cl -0.178 -1.437 -1.812; C 0.717 2.929 0.332; N 0.871 1.714 -0.467; C 1.681 1.899 -1.670; H 0.092 2.738 1.218; H 1.702 3.295 0.668; H 0.236 3.724 -0.261; H 1.758 0.959 -2.239; H 1.229 2.660 -2.328; H 2.698 2.232 -1.401; C 2.774 -1.443 0.601; N 1.681 -0.697 1.181; C 1.816 -0.378 2.584; H 3.722 -0.899 0.756; H 2.865 -2.418 1.114; H 2.612 -1.617 -0.471; H 0.970 0.225 2.938; H 2.763 0.163 2.756; H 1.860 -1.315 3.170"}}, {"species": "HfCl2(NMe2)2⁻", "spin": "doublet", "⟨S²⟩_in_ωB97M-V": 0.75, "starts_relaxed": {"by the learned potential": 28, "by DFT": 3}, "in_ωB97X-D3(BJ)": {"parts": [{"part": "Hf", "count": 1, "Hirshfeld_charge_e": 0.41, "Hirshfeld_spin": 0.76}, {"part": "Cl", "count": 2, "distances_Å": {"Hf–Cl": 2.477}, "Hirshfeld_charge_e": -0.38, "Hirshfeld_spin": 0.04}, {"part": "NMe2", "count": 2, "distances_Å": {"Hf–N": 2.06}, "Hirshfeld_charge_e": -0.33, "Hirshfeld_spin": 0.08}], "angles_degrees": {"Cl–Hf–Cl": [138], "Cl–Hf–N": [98], "N–Hf–N": [134]}, "zero_point_energy_eV": 4.454, "atoms_Å": "Hf 0.000 0.000 0.000; Cl -0.818 2.325 -0.242; Cl -0.529 -2.014 1.342; C 3.214 0.397 0.447; N 1.835 0.434 0.830; C 1.623 0.928 2.170; H 3.821 -0.263 1.107; H 3.691 1.403 0.474; H 3.309 0.013 -0.583; H 0.539 0.937 2.412; H 1.979 1.973 2.305; H 2.108 0.295 2.944; C -2.054 -0.795 -1.830; N -0.613 -0.707 -1.835; C -0.020 -1.120 -3.071; H -2.423 -1.832 -1.983; H -2.527 -0.142 -2.595; H -2.458 -0.464 -0.849; H 1.077 -1.030 -3.012; H -0.256 -2.179 -3.324; H -0.360 -0.502 -3.934"}}], "run_times": ["ωB97X-D3(BJ) relaxations of a neutral species, with its vibrations, and its single points in four functionals and with spin–orbit coupling, and its ions at that structure, its Hartree–Fock orbitals and its dipole in small fields, in PySCF (21 atoms): 1,440 s on 16 vCPUs (AMD EPYC).", "search over the ions' shapes, conformers and spins, with the learned potential OrbMol-v2, 4 runs (9 to 21 atoms): 68 to 157 s each on 4 vCPUs (AMD EPYC).", "ωB97X-D3(BJ) relaxations of a cation, with its vibrations, and its single points in four functionals and with spin–orbit coupling, in PySCF (21 atoms): 1,555 s on 16 vCPUs (AMD EPYC).", "ωB97X-D3(BJ) relaxations of an anion, with its vibrations, and its single points in four functionals and with spin–orbit coupling, in PySCF (21 atoms): 2,220 s on 16 vCPUs (AMD EPYC).", "ωB97X-D3(BJ) relaxations of a neutral species, with its vibrations, and its single points in four functionals and with spin–orbit coupling, and its ions at that structure, its Hartree–Fock orbitals and its dipole in small fields, in PySCF, 2 runs (12 to 20 atoms): 1,199 to 1,704 s each on 8 vCPUs (AMD EPYC, Intel Xeon).", "ωB97X-D3(BJ) relaxations of a cation, with its vibrations, and its single points in four functionals and with spin–orbit coupling, in PySCF, 2 runs (12 to 20 atoms): 972 to 1,614 s each on 8 vCPUs (AMD EPYC).", "ωB97X-D3(BJ) relaxations of an anion, with its vibrations, and its single points in four functionals and with spin–orbit coupling, in PySCF, 2 runs (12 to 20 atoms): 1,801 to 2,018 s each on 8 vCPUs (AMD EPYC).", "ωB97X-D3(BJ) relaxations of a neutral species, with its vibrations, and its single points in four functionals and with spin–orbit coupling, and its ions at that structure, its Hartree–Fock orbitals and its dipole in small fields, in PySCF, 2 runs (1 to 9 atoms): 20 to 333 s each on 4 vCPUs (AMD EPYC).", "ωB97X-D3(BJ) relaxations of a cation, with its vibrations, and its single points in four functionals and with spin–orbit coupling, in PySCF, 2 runs (1 to 9 atoms): 14 to 185 s each on 4 vCPUs (AMD EPYC, Intel Xeon).", "ωB97X-D3(BJ) relaxations of an anion, with its vibrations, and its single points in four functionals and with spin–orbit coupling, in PySCF, 2 runs (1 to 9 atoms): 13 to 236 s each on 4 vCPUs (AMD EPYC)."]}